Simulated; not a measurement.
{"material": "amorphous Sn₅₄Zn₂₉Al₁₇ oxide", "family": "amorphous oxide semiconductors", "design": {"base": "Sn", "second": "Al", "second_percent": 17, "third": "Zn", "third_percent": 29, "fourth": null, "fourth_percent": 0}, "nominal_atomic_percent": {"Al": 6.48, "O": 61.9, "Sn": 20.57, "Zn": 11.05}, "method": "One cell of this glass, which learned potentials quenched from the melt and DFT then relaxed. One cell's values scatter about the glass's. Springs kept the hot anions from pairing. So fast a quench leaves more disorder than a real glass has, and the composition may really crystallise or unmix. VASP then calculated the cells in r²SCAN+rVV10 at one k-point, without spin. A cell counts as relaxed if no force is over 0.15 eV/Å. A learned potential proposes how the ions follow a strain or a field, and directions in which it slides are pinned. That can leave one cell's modulus a fifth too high. The moduli are Voigt's averages, an upper bound. Neighbours are counted within 1.32 times the cation's usual distance to its three nearest anions, and their means are over the cations. The mean bond length averages each kind of bond's median. The formation energy is from the elements' crystals and molecules, whose runs had their own cutoff and k-meshes, with no correction. The electrons' responses are plain r²SCAN's. ε∞ is from our DFT code, by perturbation theory on a 3×3×3 mesh, with the cells as VASP had relaxed them. The ions' part of κ is VASP's, with Born charges from a finite field at one k-point. The spectrum is VASP's, of independent electrons on a 3×3×3 mesh, with the empty bands raised by HSE06's shift. Tauc's line is fitted where α is 30,000 to 200,000 per cm, and no gap is given where it ends well below the cells' lowest transitions. The index is at 633 nm, from our DFT code's ε∞, with that spectrum's dispersion.", "check_against_measurements": {"summary": "Against measurements on dense films and bulk glasses of oxides and oxynitrides, this method's mean error, and its root-mean-square error in a change, were: density 1% low and 5% (45 cases); Young's modulus 18% low and 21% (29 cases); index 1% high and 3% (34 cases); dielectric constant κ 3% low and 37% (76 cases); Tauc gap 13% low and 23% (31 cases, and 1 with no value). Over amorphous materials of all sorts, they were 1% high and 2% for 50 bond lengths, and 1% high and 13% for 53 coordination numbers. No formation energy or thermal conductivity was compared. Those cases had ε∞ from VASP's finite field at one k-point, so the index and κ with our DFT code's ε∞ haven't been compared with measurements.", "properties": {"density": {"bar": "met", "least_change_taken_as_resolved": "12%"}, "Young's modulus": {"bar": "missed, with an error in a change of 21% (23% among films), against a bar of 11% and 64% for predicting no change", "least_change_taken_as_resolved": "26%"}, "refractive index": {"bar": "missed, with an error in a change of 4.1% among films, against a bar of 3.5% and 19% for predicting no change", "least_change_taken_as_resolved": "7%"}, "dielectric constant κ": {"bar": "missed, with an error in a change of 37% (45% among films), against a bar of 15% and 90% for predicting no change", "least_change_taken_as_resolved": "57%"}, "mean bond length": {"bar": "missed, with an error in a change of 2.7% among films, against a bar of 2% and 22% for predicting no change", "least_change_taken_as_resolved": "4%"}, "mean coordination number": {"bar": "missed, with an error in a change of 13% (15% among films), against a bar of 10% and 69% for predicting no change", "least_change_taken_as_resolved": "17%"}}}, "atoms_in_the_cell": {"Al": 6, "O": 62, "Sn": 21, "Zn": 11}, "density_g_per_cm3": 5.879, "youngs_modulus_gpa": 114.788, "mean_coordination": 5.105, "mean_bond_length_angstrom": 2.012, "formation_energy_ev_per_atom": -1.927, "static_dielectric_constant": 14.614, "refractive_index": 2.045, "tauc_gap_ev": 2.597, "bulk_modulus_gpa": 117.14, "shear_modulus_gpa": 42.938, "electronic_dielectric_constant": 4.005, "hse06_gap_between_levels_at_gamma_ev": 2.468, "failures": [], "structure_from_the_learned_potential": {"cubic_cell_side_angstrom": 10.737, "positions_angstrom": {"Al": [[6.24, 1.065, 3.793], [6.553, 9.61, 1.614], [5.888, 2.27, 7.37], [6.907, 7.207, 10.392], [8.673, 6.284, 3.79], [1.62, 0.02, 0.6]], "O": [[7.173, 6.465, 4.81], [0.816, 1.559, 0.87], [7.134, 1.035, 7.312], [4.695, 0.928, 7.813], [7.812, 0.46, 4.382], [10.726, 6.815, 0.873], [3.384, 5.149, 1.164], [6.817, 2.672, 3.337], [4.111, 7.689, 2.888], [5.544, 3.48, 6.116], [1.706, 4.146, 3.186], [3.118, 3.457, 7.634], [0.549, 9.487, 7.011], [8.546, 8.423, 6.112], [6.151, 7.93, 8.854], [5.004, 6.792, 6.504], [3.657, 2.314, 2.525], [2.714, 6.066, 7.414], [9.981, 0.782, 9.735], [2.088, 0.08, 9.634], [8.366, 2.75, 0.597], [4.85, 5.416, 8.748], [5.947, 9.375, 6.682], [10.02, 6.157, 4.947], [3.456, 9.026, 7.702], [0.957, 2.848, 8.897], [2.379, 0.776, 6.753], [8.493, 4.949, 2.758], [5.842, 0.424, 2.177], [5.733, 5.07, 3.013], [0.316, 9.663, 1.121], [8.318, 3.615, 5.754], [8.218, 10.19, 1.219], [0.227, 3.925, 1.156], [8.568, 7.735, 10.308], [6.889, 5.431, 10.692], [7.795, 5.805, 7.625], [9.017, 7.818, 3.025], [2.722, 9.812, 4.787], [5.699, 10.656, 10.425], [6.049, 8.077, 0.89], [0.71, 4.25, 6.171], [1.428, 6.713, 2.954], [3.153, 10.692, 1.497], [10.468, 9.412, 4.49], [1.314, 5.564, 9.782], [1.484, 1.276, 4.006], [10.505, 6.351, 7.628], [10.045, 1.12, 6.245], [1.636, 7.306, 5.472], [3.176, 7.828, 10.153], [3.442, 5.002, 4.787], [4.842, 0.744, 4.794], [0.084, 8.566, 9.351], [8.236, 9.968, 8.77], [5.533, 3.199, 0.881], [6.647, 8.975, 3.343], [9.436, 4.855, 9.831], [9.676, 1.987, 3.124], [3.58, 2.373, 10.178], [6.132, 3.154, 8.848], [8.979, 2.876, 8.536]], "Sn": [[4.078, 10.32, 6.26], [7.139, 4.028, 1.711], [8.414, 9.327, 4.224], [10.207, 2.846, 10.318], [0.742, 2.491, 2.6], [4.597, 1.338, 0.831], [0.903, 0.075, 5.513], [6.882, 7.382, 6.731], [2.673, 1.664, 8.55], [9.038, 0.962, 7.936], [1.431, 5.526, 1.171], [10.573, 7.846, 6.172], [1.365, 5.48, 4.693], [1.441, 4.637, 8.013], [7.64, 4.381, 9.052], [10.259, 6.677, 9.677], [4.269, 4.884, 6.714], [9.49, 9.62, 10.454], [6.229, 10.196, 8.558], [4.068, 7.268, 8.484], [3.911, 4.237, 2.891]], "Zn": [[5.817, 7.139, 3.471], [0.066, 8.124, 2.311], [3.26, 0.55, 3.443], [4.622, 4.081, 10.102], [4.024, 7.829, 1.042], [2.688, 8.034, 4.014], [8.518, 1.25, 1.829], [9.454, 4.889, 6.505], [6.831, 4.196, 4.704], [8.938, 2.089, 4.876], [1.728, 9.233, 8.61]]}}, "structure_relaxed_by_dft": {"cubic_cell_side_angstrom": 10.723, "positions_angstrom": {"Al": [[6.236, 1.077, 3.793], [6.544, 9.605, 1.607], [5.881, 2.257, 7.359], [6.885, 7.197, 10.38], [8.67, 6.273, 3.782], [1.63, 0.004, 0.599]], "O": [[7.171, 6.448, 4.801], [0.827, 1.539, 0.874], [7.128, 1.027, 7.294], [4.69, 0.92, 7.811], [7.814, 0.467, 4.351], [10.692, 6.799, 0.886], [3.38, 5.112, 1.147], [6.799, 2.687, 3.341], [4.103, 7.676, 2.881], [5.535, 3.468, 6.108], [1.696, 4.14, 3.191], [3.107, 3.452, 7.622], [0.542, 9.485, 7.009], [8.535, 8.421, 6.1], [6.131, 7.927, 8.848], [4.999, 6.774, 6.497], [3.639, 2.308, 2.51], [2.709, 6.06, 7.409], [9.968, 0.78, 9.724], [2.087, 0.079, 9.619], [8.354, 2.742, 0.595], [4.842, 5.411, 8.752], [5.942, 9.358, 6.661], [10.013, 6.148, 4.939], [3.456, 9.008, 7.682], [0.945, 2.846, 8.883], [2.376, 0.783, 6.743], [8.493, 4.947, 2.738], [5.851, 0.437, 2.176], [5.721, 5.08, 2.99], [0.329, 9.635, 1.116], [8.298, 3.624, 5.753], [8.218, 10.166, 1.227], [0.25, 3.908, 1.142], [8.544, 7.724, 10.293], [6.881, 5.423, 10.685], [7.776, 5.811, 7.625], [9.003, 7.806, 3.018], [2.723, 9.795, 4.789], [5.711, 10.64, 10.419], [6.027, 8.074, 0.889], [0.709, 4.242, 6.166], [1.437, 6.7, 2.947], [3.17, 10.655, 1.489], [10.464, 9.398, 4.473], [1.317, 5.564, 9.773], [1.486, 1.262, 3.993], [10.485, 6.344, 7.624], [10.034, 1.123, 6.231], [1.631, 7.296, 5.477], [3.148, 7.83, 10.131], [3.438, 4.994, 4.787], [4.839, 0.753, 4.793], [0.082, 8.547, 9.338], [8.228, 9.947, 8.754], [5.532, 3.187, 0.876], [6.634, 8.963, 3.337], [9.425, 4.841, 9.81], [9.668, 2.013, 3.124], [3.571, 2.369, 10.168], [6.116, 3.147, 8.834], [8.96, 2.869, 8.516]], "Sn": [[4.073, 10.312, 6.254], [7.133, 4.024, 1.705], [8.409, 9.318, 4.207], [10.189, 2.837, 10.305], [0.755, 2.481, 2.592], [4.602, 1.336, 0.823], [0.904, 0.076, 5.503], [6.871, 7.376, 6.71], [2.661, 1.667, 8.539], [9.029, 0.959, 7.922], [1.43, 5.525, 1.162], [10.557, 7.84, 6.175], [1.36, 5.475, 4.691], [1.431, 4.636, 8.008], [7.621, 4.374, 9.04], [10.233, 6.666, 9.676], [4.261, 4.871, 6.711], [9.481, 9.606, 10.441], [6.225, 10.175, 8.545], [4.061, 7.258, 8.473], [3.904, 4.227, 2.894]], "Zn": [[5.821, 7.122, 3.426], [0.078, 8.121, 2.33], [3.265, 0.539, 3.438], [4.582, 4.097, 10.122], [3.993, 7.863, 1.042], [2.697, 8.015, 4.024], [8.505, 1.242, 1.844], [9.445, 4.88, 6.51], [6.811, 4.217, 4.703], [8.924, 2.104, 4.872], [1.735, 9.205, 8.613]]}}, "run_times": ["r²SCAN response to a field in our DFT code, 4 runs (97 to 102 atoms): 24 to 29 s each on one H100."]}